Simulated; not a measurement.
{"material": "amorphous Si₁O₁.₇₁N₀.₁₉ on monolayer WS₂", "family": "amorphous insulators on monolayer channels", "design": {"channel": "WS2", "host": "Si", "guest": null, "share": 0.2, "nitrogen": 0.1}, "what": "one periodic stack of amorphous Si₁O₁.₇₁N₀.₁₉ and monolayer WS₂, with two interfaces", "formula": "W12H8N8O80S24Si44", "method": "A stack is periodic, with one perfect trigonal prismatic sheet of 12 formula units between the two faces of a film of the insulator. The film was melted and quenched alone by the learned potential PET-MAD, with every mass set to 25 u, and four hydrogens on each face, which extra anions balance (two H₂O in an oxide). Restraints kept it within 21 Å, the anions apart, and each hydrogen on an anion near its face. That potential, with D3's dispersion, laid the sheet on the film and set the stack's height. Then r²SCAN+rVV10 relaxed its atoms for up to about eight steps at Γ, and r²SCAN at one other k-point lined up the sheet and the film's middle by the potentials at their atoms. The insulator's edges are medians over 6 cells of the glass alone, which PET-MAD quenched and r²SCAN relaxed. They are from PBE0 with 1/ε∞ of exact exchange, in one snapshot of PET-MAD's zero-point and 300 K vibrations. The sheet is cut from the 2H crystal, as r²SCAN+rVV10 relaxes that. Its edges are the free sheet's in HSE06, each moved as spin–orbit coupling moves r²SCAN's. The code is our DFT code, but for the crystal, the spin–orbit shifts and the glass's ε∞, which are VASP's.", "check_against_measurements": {"summary": "This method failed its check, against 20 barriers for holes by photoemission on MoS₂ and WS₂ of one or more layers. A change of insulator was 1.31 eV off (root mean square), where 0.5 was allowed and predicting no change gives 1.28. The values were 1.0 eV off, and the worst, one each of TiO₂ and ZnO, 2.5 eV. Three changes of channel on silica were 0.95 eV off, against 0.57. Six conduction edges by internal photoemission were from 0.4 eV too low to 1.4 eV too high. These figures are from before hydrogen was tethered to the anions in the melt. The channel's gap, which the barrier for electrons subtracts, is unchecked, as are the density, the permittivity and the bonds.", "properties": {}}, "caveats": ["The barriers rest on the dipoles of the film's faces, which the potential and the assumed amount of hydrogen set, and the standard errors leave that out. The potential feels no long-range field, and nothing keeps a film unpolarised. So a stack's barriers are for the film's middle, between faces whose own can differ by 2 eV. An insulator that is grown on a sheet may meet it quite differently, and its screening of the sheet's gap isn't included.", "A stack has a gap if r²SCAN gives it over 0.3 eV at its one k-point. The others are averaged in, and the mean is unsound if they are the majority.", "By our own rule, a cell is partly crystallised if its cations' strongest Bragg peak is over half a perfect crystal's. Glassy ones have 0.15 to 0.4 of it, and some lie between.", "The hybrid's gaps of these glasses can miss those of real films by about 2 eV either way. Silica's is 9.9 eV against a measured 8.9 (Afanas'ev and Stesmans, 2000).", "The quick quench leaves defects in some films, such as molecules of water, or silicon with under four anions."], "against_photoemission": "This very pair wasn't compared. In the check's SiO₂ on monolayer WS₂, the barrier for holes is 0.97 eV above one group's measured value. In the check's SiO₂ on multilayer WS₂, the insulator's conduction edge over the channel's valence edge is 0.59 eV above one group's measured value, and the barrier for holes is 0.85 eV above one group's measured value. Nitrogen moves the valence edge, and this design may miss by another amount.", "this_stack": {"electron_barrier_ev": 2.173, "hole_barrier_ev": 4.284, "r2scan_gap_at_one_k_point_ev": 2.49}, "mean_of_all_stacks": {"electron_barrier_ev": 2.929, "hole_barrier_ev": 3.527, "percent_with_a_gap": 87.5}, "partly_crystallised": false, "strongest_bragg_peak_of_the_cations": 0.195, "closest_pair_across_without_hydrogen": {"atoms": "S–O", "angstrom": 2.95}, "hydrogens_on_no_anion": 0, "oxygens_with_two_or_more_hydrogens": 0, "silicons_with_under_four_anions": 1, "quench_ps": 13.8, "structure_from_learned_potential": {"lattice_angstrom": [[10.97, 0.0, 0.0], [-5.485, 9.5, 0.0], [0.0, 0.0, 28.146]], "sites_fractional": [["W", 0.1789, 0.6786, 0.0572], ["S", 0.8451, 0.3463, 0.0006], ["S", 0.8439, 0.344, 0.1114], ["W", 0.3452, 0.0119, 0.0562], ["S", 0.0137, 0.6808, 0.0026], ["S", 0.0111, 0.6785, 0.1125], ["W", 0.1783, 0.1791, 0.0557], ["S", 0.8455, 0.8435, 0.0007], ["S", 0.844, 0.8458, 0.1118], ["W", 0.3443, 0.5116, 0.0561], ["S", 0.0119, 0.1787, 0.0001], ["S", 0.0115, 0.1783, 0.1111], ["W", 0.5118, 0.8448, 0.0562], ["S", 0.1779, 0.5131, 0.0009], ["S", 0.1779, 0.5109, 0.1119], ["W", 0.5113, 0.3456, 0.0556], ["S", 0.1778, 0.0109, 0.001], ["S", 0.1795, 0.014, 0.1118], ["W", 0.6777, 0.6781, 0.0564], ["S", 0.3448, 0.3455, 0.0001], ["S", 0.3449, 0.3456, 0.1108], ["W", 0.8453, 0.0113, 0.0553], ["S", 0.5107, 0.6781, 0.0013], ["S", 0.511, 0.6785, 0.1119], ["W", 0.6784, 0.1778, 0.0554], ["S", 0.3442, 0.8444, 0.0011], ["S", 0.3466, 0.8466, 0.1119], ["W", 0.8448, 0.5121, 0.0565], ["S", 0.5112, 0.1777, 1.0], ["S", 0.5123, 0.1797, 0.1108], ["W", 0.0115, 0.8459, 0.0571], ["S", 0.6791, 0.5123, 0.0008], ["S", 0.677, 0.5109, 0.1116], ["W", 0.0115, 0.345, 0.0559], ["S", 0.6776, 0.0105, 0.9999], ["S", 0.6801, 0.0119, 0.1104], ["O", 0.158, 0.4404, 0.5314], ["O", 0.4816, 0.5045, 0.807], ["O", 0.3054, 0.6977, 0.5042], ["O", 0.4527, 0.8168, 0.2495], ["Si", 0.7997, 0.4628, 0.7782], ["O", 0.2537, 0.2785, 0.8156], ["N", 0.5831, 0.464, 0.6537], ["O", 0.3714, 0.3005, 0.2143], ["Si", 0.9928, 0.2225, 0.3858], ["O", 0.6787, 0.1015, 0.3583], ["O", 0.6264, 0.8935, 0.6934], ["Si", 0.7398, 0.7945, 0.8594], ["O", 0.049, 0.9609, 0.6514], ["O", 0.6126, 0.1846, 0.4934], ["Si", 0.6937, 0.4194, 0.6847], ["O", 0.5868, 0.5863, 0.5701], ["O", 0.058, 0.6206, 0.5427], ["O", 0.751, 0.9506, 0.8542], ["O", 0.9438, 0.7271, 0.489], ["N", 0.5695, 0.066, 0.8376], ["O", 0.5736, 0.0446, 0.2001], ["O", 0.784, 0.5256, 0.8288], ["O", 0.8275, 0.4062, 0.6646], ["Si", 0.1035, 0.9169, 0.322], ["Si", 0.8515, 0.2701, 0.6662], ["O", 0.2656, 0.9263, 0.6778], ["Si", 0.6179, 0.6173, 0.6262], ["Si", 0.5595, 0.9867, 0.2538], ["O", 0.3743, 0.3469, 0.3094], ["O", 0.7072, 0.0064, 0.2759], ["O", 0.8721, 0.9884, 0.5954], ["O", 0.9493, 0.1211, 0.4314], ["O", 0.0893, 0.5464, 0.4544], ["O", 0.2205, 0.7956, 0.7632], ["O", 0.1859, 0.8613, 0.3566], ["O", 0.0517, 0.0151, 0.816], ["Si", 0.5537, 0.6666, 0.788], ["O", 0.4478, 0.6481, 0.3171], ["O", 0.8758, 0.5233, 0.3919], ["O", 0.3381, 0.3373, 0.5625], ["Si", 0.8995, 0.6461, 0.8645], ["O", 0.1568, 0.2742, 0.2722], ["Si", 0.513, 0.6087, 0.4572], ["O", 0.3823, 0.3499, 0.7298], ["Si", 0.7948, 0.7703, 0.3619], ["O", 0.9146, 0.1212, 0.3404], ["Si", 0.7089, 0.4596, 0.3794], ["O", 0.5101, 0.9338, 0.5056], ["N", 0.4634, 0.6627, 0.4139], ["Si", 0.9382, 0.4553, 0.4294], ["O", 0.5557, 0.2658, 0.697], ["O", 0.4343, 0.0847, 0.3731], ["O", 0.7828, 0.7404, 0.6334], ["O", 0.0814, 0.1917, 0.8875], ["O", 0.7164, 0.2918, 0.7781], ["O", 0.9457, 0.3359, 0.398], ["Si", 0.6658, 0.3464, 0.4796], ["Si", 0.4424, 0.3151, 0.6822], ["O", 0.908, 0.2403, 0.6166], ["N", 0.691, 0.8494, 0.3534], ["Si", 0.6276, 0.0268, 0.7174], ["N", 0.4855, 0.0194, 0.7432], ["O", 0.7391, 0.511, 0.7334], ["O", 0.1811, 0.0531, 0.733], ["Si", 0.1462, 0.5701, 0.5091], ["O", 0.4282, 0.8453, 0.3587], ["O", 0.1177, 0.2036, 0.5038], ["O", 0.5212, 0.7944, 0.8058], ["Si", 0.2074, 0.2432, 0.3244], ["O", 0.9318, 0.0153, 0.7361], ["Si", 0.3241, 0.3718, 0.2557], ["O", 0.5228, 0.088, 0.2865], ["Si", 0.4766, 0.6823, 0.2612], ["Si", 0.6264, 0.96, 0.8237], ["Si", 0.5046, 0.7485, 0.3637], ["O", 0.9431, 0.2611, 0.7111], ["O", 0.6025, 0.3955, 0.5226], ["O", 0.3101, 0.1861, 0.6549], ["O", 0.9313, 0.8281, 0.3268], ["Si", 0.0952, 0.1754, 0.8313], ["O", 0.3701, 0.5293, 0.2373], ["Si", 0.3441, 0.8569, 0.4916], ["Si", 0.2014, 0.0313, 0.6769], ["O", 0.8643, 0.7691, 0.8789], ["Si", 0.0604, 0.7154, 0.7807], ["O", 0.6322, 0.7212, 0.2423], ["O", 0.8983, 0.5674, 0.9132], ["O", 0.3597, 0.7579, 0.6967], ["N", 0.6023, 0.7037, 0.8963], ["O", 0.1419, 0.91, 0.2665], ["O", 0.659, 0.0665, 0.5796], ["Si", 0.8254, 0.1038, 0.5811], ["O", 0.5125, 0.6466, 0.7327], ["O", 0.5053, 0.6654, 0.6423], ["N", 0.4075, 0.4704, 0.4911], ["O", 0.6208, 0.3896, 0.4293], ["O", 0.869, 0.8135, 0.4135], ["O", 0.1573, 0.2957, 0.3707], ["Si", 0.8453, 0.7877, 0.4694], ["O", 0.6994, 0.5956, 0.3604], ["O", 0.1641, 0.0816, 0.3335], ["Si", 0.7481, 0.017, 0.3325], ["O", 0.9845, 0.7992, 0.7583], ["Si", 0.5535, 0.155, 0.7924], ["Si", 0.9241, 0.8786, 0.6128], ["O", 0.9977, 0.8251, 0.5741], ["O", 0.6746, 0.6788, 0.4769], ["O", 0.6498, 0.3273, 0.3423], ["O", 0.6973, 0.1413, 0.6766], ["Si", 0.0329, 0.9641, 0.761], ["O", 0.4661, 0.2407, 0.7982], ["O", 0.2243, 0.8807, 0.5199], ["O", 0.9704, 0.5479, 0.7674], ["Si", 0.6503, 0.0781, 0.521], ["Si", 0.3396, 0.9143, 0.3811], ["O", 0.8334, 0.4079, 0.4751], ["O", 0.9038, 0.9365, 0.4962], ["N", 0.8317, 0.1252, 0.5191], ["O", 0.7171, 0.7379, 0.8041], ["O", 0.9946, 0.2172, 0.8002], ["Si", 0.3326, 0.8785, 0.7212], ["Si", 0.4945, 0.4471, 0.5388], ["O", 0.7365, 0.0568, 0.7644], ["Si", 0.3998, 0.3424, 0.7872], ["Si", 0.4942, 0.7361, 0.6909], ["Si", 0.9523, 0.1008, 0.4877], ["O", 0.0519, 0.7213, 0.8382], ["Si", 0.2441, 0.3584, 0.5201], ["Si", 0.9098, 0.1446, 0.7525], ["Si", 0.0576, 0.7678, 0.5323], ["O", 0.3215, 0.8839, 0.4372], ["Si", 0.5729, 0.1559, 0.3398], ["H", 0.7048, 0.8171, 0.2477], ["H", 0.3456, 0.2044, 0.2208], ["H", 0.6095, 0.1439, 0.1963], ["H", 0.0974, 0.8197, 0.2513], ["H", 0.5821, 0.6131, 0.912], ["H", 0.9906, 0.1369, 0.9023], ["H", 0.5263, 0.7274, 0.9026], ["H", 0.8857, 0.4744, 0.9109]]}, "structure_after_r2scan": {"lattice_angstrom": [[10.97, 0.0, 0.0], [-5.485, 9.5, 0.0], [0.0, 0.0, 28.146]], "sites_fractional": [["W", 0.2306, 0.7576, 0.0579], ["S", 0.8982, 0.4232, 0.0034], ["S", 0.8979, 0.4244, 0.1141], ["W", 0.3975, 0.0907, 0.058], ["S", 0.064, 0.7578, 0.0024], ["S", 0.0646, 0.7579, 0.1139], ["W", 0.2319, 0.2583, 0.0582], ["S", 0.8976, 0.9242, 0.0023], ["S", 0.8981, 0.9246, 0.1139], ["W", 0.398, 0.5918, 0.0582], ["S", 0.0654, 0.2585, 0.0025], ["S", 0.0654, 0.2575, 0.1142], ["W", 0.5644, 0.925, 0.0583], ["S", 0.2308, 0.5906, 0.0024], ["S", 0.2316, 0.5918, 0.114], ["W", 0.5648, 0.4249, 0.0583], ["S", 0.2312, 0.0913, 0.0023], ["S", 0.2311, 0.0908, 0.1137], ["W", 0.7309, 0.7579, 0.0583], ["S", 0.3986, 0.4252, 0.0023], ["S", 0.3984, 0.426, 0.1137], ["W", 0.8988, 0.0915, 0.058], ["S", 0.5646, 0.7589, 0.0029], ["S", 0.5643, 0.7584, 0.1143], ["W", 0.7311, 0.2572, 0.0584], ["S", 0.3978, 0.9244, 0.0022], ["S", 0.396, 0.9232, 0.1134], ["W", 0.8977, 0.5913, 0.0582], ["S", 0.5649, 0.2581, 0.0026], ["S", 0.564, 0.2572, 0.114], ["W", 0.0646, 0.9244, 0.058], ["S", 0.731, 0.5914, 0.0026], ["S", 0.7312, 0.5914, 0.1142], ["W", 0.0652, 0.4241, 0.0586], ["S", 0.7314, 0.0912, 0.0023], ["S", 0.7331, 0.0912, 0.1135], ["O", 0.1425, 0.4179, 0.5315], ["O", 0.4693, 0.4842, 0.8051], ["O", 0.2911, 0.6754, 0.5054], ["O", 0.4382, 0.7978, 0.2505], ["Si", 0.7888, 0.4445, 0.7786], ["O", 0.2417, 0.2574, 0.8156], ["N", 0.5713, 0.4447, 0.6538], ["O", 0.3402, 0.2815, 0.2102], ["Si", 0.9802, 0.2014, 0.3861], ["O", 0.6647, 0.0809, 0.3598], ["O", 0.6152, 0.8732, 0.6916], ["Si", 0.7247, 0.7721, 0.8574], ["O", 0.0366, 0.9422, 0.6503], ["O", 0.5983, 0.1615, 0.492], ["Si", 0.6806, 0.4001, 0.6854], ["O", 0.5752, 0.5641, 0.5694], ["O", 0.0428, 0.5987, 0.5434], ["O", 0.7357, 0.9282, 0.8527], ["O", 0.9296, 0.7051, 0.489], ["N", 0.556, 0.0445, 0.8351], ["O", 0.5665, 0.0293, 0.2016], ["O", 0.7776, 0.5087, 0.8295], ["O", 0.814, 0.3875, 0.6645], ["Si", 0.0891, 0.8958, 0.3219], ["Si", 0.8393, 0.2521, 0.6653], ["O", 0.2538, 0.9078, 0.6754], ["Si", 0.6052, 0.5967, 0.6256], ["Si", 0.5464, 0.9675, 0.2546], ["O", 0.3557, 0.3254, 0.3065], ["O", 0.6924, 0.9854, 0.2773], ["O", 0.8589, 0.9701, 0.5951], ["O", 0.9396, 0.0995, 0.4315], ["O", 0.0749, 0.5262, 0.4551], ["O", 0.2078, 0.7761, 0.7603], ["O", 0.1713, 0.8417, 0.3574], ["O", 0.0395, 0.9941, 0.814], ["Si", 0.5409, 0.646, 0.7862], ["O", 0.4308, 0.6264, 0.3179], ["O", 0.8614, 0.5009, 0.3924], ["O", 0.3238, 0.3172, 0.5632], ["Si", 0.8947, 0.6347, 0.8639], ["O", 0.1341, 0.2528, 0.2723], ["Si", 0.4985, 0.5866, 0.4574], ["O", 0.3668, 0.3282, 0.7289], ["Si", 0.7805, 0.7498, 0.3621], ["O", 0.8997, 0.0997, 0.3412], ["Si", 0.6947, 0.4387, 0.3797], ["O", 0.4964, 0.9116, 0.5055], ["N", 0.4475, 0.6417, 0.4147], ["Si", 0.9238, 0.4336, 0.4301], ["O", 0.5426, 0.246, 0.6971], ["O", 0.4204, 0.0637, 0.3749], ["O", 0.7694, 0.7213, 0.6326], ["O", 0.0622, 0.1667, 0.8861], ["O", 0.7053, 0.2733, 0.7776], ["O", 0.9324, 0.3138, 0.3995], ["Si", 0.6508, 0.324, 0.4796], ["Si", 0.4296, 0.2952, 0.6816], ["O", 0.8953, 0.2233, 0.6153], ["N", 0.676, 0.8279, 0.3545], ["Si", 0.6159, 0.0062, 0.7157], ["N", 0.474, 0.9991, 0.7411], ["O", 0.7249, 0.4912, 0.7341], ["O", 0.1699, 0.0337, 0.7316], ["Si", 0.1315, 0.5488, 0.5098], ["O", 0.4138, 0.825, 0.3592], ["O", 0.1034, 0.1806, 0.5051], ["O", 0.5079, 0.7737, 0.8035], ["Si", 0.1907, 0.222, 0.3232], ["O", 0.92, 0.996, 0.734], ["Si", 0.2995, 0.3505, 0.2538], ["O", 0.5075, 0.0662, 0.288], ["Si", 0.4578, 0.6609, 0.2619], ["Si", 0.6128, 0.9384, 0.8219], ["Si", 0.4892, 0.7272, 0.3642], ["O", 0.9313, 0.2426, 0.7098], ["O", 0.5852, 0.369, 0.5231], ["O", 0.2986, 0.1675, 0.6535], ["O", 0.9169, 0.8075, 0.327], ["Si", 0.082, 0.1536, 0.8302], ["O", 0.3464, 0.5102, 0.2379], ["Si", 0.33, 0.8342, 0.492], ["Si", 0.1896, 0.0125, 0.6754], ["O", 0.8541, 0.7548, 0.8763], ["Si", 0.0483, 0.6971, 0.7783], ["O", 0.6118, 0.6937, 0.2437], ["O", 0.9035, 0.5693, 0.9139], ["O", 0.3482, 0.7393, 0.6943], ["N", 0.585, 0.6742, 0.8926], ["O", 0.1294, 0.8878, 0.267], ["O", 0.6453, 0.0474, 0.5791], ["Si", 0.8118, 0.085, 0.5807], ["O", 0.4994, 0.626, 0.7308], ["O", 0.4919, 0.6447, 0.6406], ["N", 0.3928, 0.4479, 0.4914], ["O", 0.6068, 0.3701, 0.4299], ["O", 0.8557, 0.7924, 0.4137], ["O", 0.1441, 0.2755, 0.3704], ["Si", 0.8312, 0.7658, 0.4693], ["O", 0.6857, 0.5749, 0.3611], ["O", 0.1486, 0.0608, 0.3326], ["Si", 0.733, 0.9956, 0.3336], ["O", 0.9714, 0.7793, 0.7551], ["Si", 0.5416, 0.1358, 0.7907], ["Si", 0.9104, 0.8596, 0.6123], ["O", 0.9831, 0.805, 0.5736], ["O", 0.6605, 0.6553, 0.4768], ["O", 0.6345, 0.3057, 0.3431], ["O", 0.6859, 0.1214, 0.6751], ["Si", 0.0206, 0.9444, 0.7591], ["O", 0.4534, 0.2202, 0.7966], ["O", 0.21, 0.8585, 0.5202], ["O", 0.9584, 0.5288, 0.766], ["Si", 0.6366, 0.0564, 0.5204], ["Si", 0.3246, 0.893, 0.3817], ["O", 0.8188, 0.3873, 0.4758], ["O", 0.8876, 0.9139, 0.4963], ["N", 0.8179, 0.1042, 0.5186], ["O", 0.7052, 0.7186, 0.8015], ["O", 0.9832, 0.1966, 0.7985], ["Si", 0.3209, 0.8599, 0.7188], ["Si", 0.4799, 0.4243, 0.539], ["O", 0.7249, 0.0373, 0.7627], ["Si", 0.3865, 0.3215, 0.7863], ["Si", 0.4819, 0.7163, 0.6892], ["Si", 0.9387, 0.0789, 0.4878], ["O", 0.0439, 0.7083, 0.8356], ["Si", 0.2294, 0.3365, 0.5207], ["Si", 0.8981, 0.125, 0.7508], ["Si", 0.0432, 0.7462, 0.5324], ["O", 0.305, 0.8589, 0.4376], ["Si", 0.5581, 0.1341, 0.341], ["H", 0.6873, 0.7896, 0.2454], ["H", 0.3058, 0.1819, 0.2123], ["H", 0.5992, 0.1281, 0.1982], ["H", 0.0972, 0.7982, 0.252], ["H", 0.5689, 0.5843, 0.908], ["H", 0.969, 0.1127, 0.8991], ["H", 0.5112, 0.6987, 0.9018], ["H", 0.9094, 0.4849, 0.9149]]}, "definitions": "The barrier for holes is the channel's valence edge less the insulator's, and that for electrons is the insulator's conduction edge less the channel's. By our own rule, the glass's valence edge passes over one filled level for every 20 anions, which in oxides usually puts it 0.2 to 0.7 eV under the highest, and with nitrogen can put it further. Its conduction edge passes over up to as many empty levels that are spread over fewer than ten atoms.", "run_times": ["r²SCAN and HSE06 on the channel in our DFT code, 2 runs (3 to 12 atoms): 22 to 28 s each on 16 vCPUs (AMD EPYC, Intel Xeon).", "melt, quench and vibrations of the glass with PET-MAD, 6 runs (119 atoms): 1,652 to 2,579 s each on 4 vCPUs (AMD EPYC).", "r²SCAN relaxation of the glass in our DFT code, 6 runs (119 atoms): 101 to 241 s each on 16 vCPUs (AMD EPYC, Intel Xeon).", "levels of the glass in our DFT code, once with HSE06 and twice with dielectric-dependent PBE0, 6 runs (119 atoms): 208 to 285 s each on 16 vCPUs (AMD EPYC).", "melt and quench of the film with PET-MAD, 16 runs (140 atoms): 854 to 2,602 s each on 4 vCPUs (AMD EPYC, Intel Xeon).", "relaxation of the sheet on the film with PET-MAD and D3, 16 runs (176 atoms): 297 to 1,273 s each on 4 vCPUs (AMD EPYC, Intel Xeon).", "r²SCAN+rVV10 relaxation of the stack in our DFT code, 16 runs (176 atoms): 55 to 198 s each on 16 vCPUs (AMD EPYC)."]}